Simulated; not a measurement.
{"material": "amorphous SiO₂/largely crystalline HfO₂ with an oxide layer of 50% Ba and 50% Po", "family": "dipole layers between amorphous silica and largely crystalline hafnia", "design": {"dopant": "Ba", "codopant": "Po", "share": 50}, "added_cations_1e14_per_cm2": {"Ba": 3.63, "Po": 3.63}, "method": "Learned potentials made this structure. NEP89 quenched the two films, and PET-MAD relaxed them, and then, with every mass set to 25 u, melted the middle of the stack at 5000 K, held it at 3200 K for 4.5 ps, cooled it to 1400 K in 9 ps and then to 100 K, and relaxed it. r²SCAN at 500 eV (PAW, Γ point, dipole correction) then relaxed it for up to 12 steps, towards 0.12 eV/Å. Atoms tagged 0 stayed where the potentials put them, and those tagged 2 moved as one body. The undoped stacks' and crystalline oxides' values were calculated beforehand in the DFT code, with the same PAW files. A threshold shift is the vacuum step of a blank, which is the same stack with a layer of HfO₂, less this stack's.", "check_against_measurements": "This method missed its check: for six elements, differences between mean shifts were 0.32 V off, where 0.25 was allowed and predicting no change gives 0.44. That supports a large change's direction, and not its size. The other quantities are unchecked. No measured shift was compared for Ba. No measured shift was compared for Po.", "limits": "There is no silicon channel, gate metal or fixed charge, and the layer was put at the interface by hand. The potentials have no explicit long-range electrostatics. PET-MAD's energies favour large dipoles more than r²SCAN's do, so it probably exaggerates differences between layers. The slab's free faces can set its gap. The melt's height is fixed by an assumed volume for each oxide, which the added thickness mostly repeats.", "note": "This is one small glass. Its step scatters from glass to glass by 0.6 to 1.2 V, depending on the layer, so only the mean of many is a prediction. A state's shares are as the DFT code divides it among the atoms, and another division would give other shares.", "zero_of_the_shifts": "The blank only adds HfO₂ to HfO₂, which should shift nothing, yet its vacuum step lies 0.26 ± 0.05 V from that of the stack with no layer, for an unknown cause. So the zero of these shifts is unsure by about that much, and those from the blank were mostly more negative than the measured ones.", "threshold_shift_of_all_cells_V": {"mean": -1.152, "standard_error": 0.073, "cells": 127, "mean_from_the_stack_with_no_layer": -0.888}, "r2SCAN": {"vacuum_step_hafnia_less_silica_eV": -0.657, "slab_gap_eV": 3.748, "highest_filled_state_shares": {"O": 0.95, "Si": 0.0, "Hf": 0.05, "Ba": 0.0, "Po": 0.0}, "lowest_empty_state_shares": {"O": 0.48, "Si": 0.01, "Hf": 0.05, "Ba": 0.03, "Po": 0.43}, "threshold_shift_V": -0.311, "largest_force_left_eV_per_angstrom": 0.276, "dopants": {"Ba": {"effective_coordination_number": 5.34, "oxygen_bond_angstrom": 2.771, "share_of_its_oxygens_on_Si": 0.7, "share_of_its_oxygens_on_Hf": 0.3}, "Po": {"effective_coordination_number": 3.23, "oxygen_bond_angstrom": 2.062, "share_of_its_oxygens_on_Si": 0.31, "share_of_its_oxygens_on_Hf": 0.46}}, "Si_O_Si_bridges": 41, "oxygens_on_one_Si": 15, "O_O_bonds": 0}, "structure_from_the_learned_potentials": {"cell_angstrom": [10.5, 10.5, 30.0], "elements": "O O O Si O O Si O O Si Si Si O O Si Si O Si O Si O Si Si Si O O Si O Si O O O Si Si O O Si O O Si O O Si O O O O O O O O O O Si O Si Si O O Si O O O O O O O O Si O O O O Hf Hf O O O O O O O O Hf Hf O O Hf O O O Hf O O O O Hf Hf O O O O Hf O Hf O O O Hf O Hf Hf O O O O O Hf Hf Hf O O O Hf Hf O O Hf O Hf O O O Hf O Hf O O O O Hf O Hf O Ba O Ba O O O O O O O Ba Po O Po Ba O O Po Po O", "tags": "01101111001111000100001000001101110101111011110100001100111001111000101021211221222121121211111111222211122221221211122112212211122222112112221111111111111111111111", "positions_angstrom": [[9.99, 1.163, 5.536], [5.24, 2.658, 11.496], [2.083, 4.777, 10.723], [6.334, 0.602, 7.326], [10.459, 8.279, 9.457], [7.459, 3.196, 12.932], [6.876, 2.764, 11.522], [0.59, 9.46, 11.711], [8.33, 4.993, 8.029], [7.31, 4.896, 9.293], [0.175, 1.352, 9.258], [4.512, 9.167, 9.891], [8.4, 9.458, 10.945], [0.782, 2.564, 10.228], [10.016, 8.405, 7.917], [2.273, 7.023, 7.147], [2.165, 5.665, 6.248], [5.684, 6.769, 11.06], [5.89, 4.426, 8.613], [10.462, 2.546, 6.326], [2.137, 4.033, 8.318], [7.879, 7.685, 6.103], [4.124, 1.535, 10.99], [8.198, 4.75, 6.412], [9.816, 9.944, 7.416], [5.176, 10.099, 6.774], [4.969, 8.501, 6.996], [7.59, 0.715, 6.308], [8.217, 2.361, 17.545], [6.923, 6.29, 10.072], [8.616, 7.689, 7.541], [6.116, 9.461, 17.138], [4.117, 6.809, 17.747], [9.472, 9.306, 12.237], [2.608, 6.528, 8.672], [7.645, 3.787, 10.435], [9.007, 10.452, 6.091], [1.278, 3.875, 18.808], [3.327, 2.434, 9.905], [7.885, 0.254, 10.092], [4.244, 7.63, 16.363], [3.49, 7.952, 6.552], [2.646, 6.26, 10.278], [9.317, 7.953, 13.036], [9.166, 1.123, 9.71], [9.19, 2.454, 16.207], [8.546, 9.016, 5.34], [3.976, 3.04, 18.894], [6.987, 0.029, 8.691], [0.841, 7.789, 7.196], [8.214, 6.169, 5.569], [1.482, 3.083, 5.965], [4.227, 6.154, 10.718], [5.084, 9.024, 15.992], [6.249, 7.796, 6.258], [5.566, 3.624, 7.214], [2.092, 3.444, 9.797], [6.271, 6.288, 12.507], [1.079, 0.048, 9.451], [2.477, 4.132, 6.733], [10.492, 2.224, 7.908], [7.173, 1.197, 11.189], [4.785, 0.256, 10.163], [2.91, 9.078, 10.008], [3.191, 1.012, 12.199], [5.664, 2.043, 7.526], [4.088, 3.887, 6.586], [4.992, 8.235, 8.585], [1.248, 8.974, 10.248], [6.736, 4.058, 6.165], [4.412, 5.296, 17.453], [9.41, 3.754, 5.982], [3.654, 0.397, 22.647], [8.905, 0.701, 20.432], [2.242, 5.653, 23.132], [0.117, 5.703, 17.397], [2.532, 9.036, 20.832], [8.862, 2.155, 24.611], [8.864, 9.151, 24.612], [2.226, 5.948, 20.953], [1.126, 0.404, 22.846], [6.378, 3.905, 22.847], [0.805, 9.154, 24.658], [0.268, 3.713, 16.969], [10.158, 0.403, 24.239], [3.649, 2.079, 16.343], [7.751, 6.03, 15.011], [2.243, 9.153, 23.132], [6.711, 2.494, 16.921], [8.863, 5.655, 24.614], [1.249, 9.369, 17.041], [8.502, 3.93, 20.364], [7.63, 2.155, 21.081], [1.759, 4.258, 15.744], [7.618, 5.712, 21.058], [7.873, 7.745, 18.778], [3.88, 7.199, 20.601], [2.314, 0.577, 16.404], [8.906, 7.398, 22.654], [3.612, 9.151, 24.605], [8.906, 0.399, 22.655], [0.804, 2.154, 24.659], [1.052, 5.804, 19.279], [8.323, 1.022, 18.5], [4.884, 3.339, 17.12], [6.378, 0.406, 22.846], [3.653, 3.901, 22.648], [1.125, 3.903, 22.844], [4.906, 7.403, 24.233], [4.851, 5.51, 20.652], [7.494, 9.155, 23.139], [2.241, 2.155, 23.131], [7.931, 9.292, 20.816], [6.052, 2.154, 24.66], [5.075, 8.905, 20.814], [6.652, 3.864, 19.332], [3.898, 10.012, 15.573], [4.905, 0.403, 24.232], [10.158, 3.903, 24.238], [3.926, 0.166, 20.536], [2.633, 1.868, 20.991], [1.128, 7.403, 22.845], [6.379, 7.405, 22.848], [1.337, 1.948, 19.479], [4.906, 3.903, 24.232], [6.053, 5.653, 24.66], [3.22, 6.083, 13.789], [6.361, 9.151, 19.193], [10.107, 2.4, 20.461], [7.493, 2.155, 23.138], [3.611, 2.152, 24.602], [3.613, 5.655, 24.603], [0.806, 5.652, 24.658], [10.158, 7.403, 24.237], [9.909, 5.45, 20.306], [8.803, 7.256, 20.446], [3.655, 7.399, 22.647], [5.588, 0.5, 19.567], [2.704, 7.132, 18.609], [8.903, 3.902, 22.655], [7.493, 5.654, 23.14], [6.052, 9.156, 24.659], [1.429, 9.163, 18.991], [1.042, 1.824, 17.422], [7.407, 1.274, 14.535], [1.712, 7.343, 11.038], [2.909, 8.728, 13.304], [8.955, 3.608, 18.337], [0.246, 0.073, 19.741], [5.103, 7.519, 18.815], [0.094, 7.734, 19.478], [9.408, 0.206, 13.139], [5.847, 8.545, 14.612], [5.344, 8.385, 11.09], [9.273, 7.69, 16.568], [5.834, 6.305, 14.562], [1.522, 0.599, 14.549], [0.836, 1.401, 12.798], [9.1, 5.383, 12.757], [2.778, 0.276, 18.791], [4.879, 4.113, 15.071], [2.98, 4.136, 14.156], [5.073, 3.524, 20.534], [0.544, 3.272, 13.422]]}, "structure_after_r2SCAN": {"cell_angstrom": [10.5, 10.5, 30.0], "elements": "O O O Si O O Si O O Si Si Si O O Si Si O Si O Si O Si Si Si O O Si O Si O O O Si Si O O Si O O Si O O Si O O O O O O O O O O Si O Si Si O O Si O O O O O O O O Si O O O O Hf Hf O O O O O O O O Hf Hf O O Hf O O O Hf O O O O Hf Hf O O O O Hf O Hf O O O Hf O Hf Hf O O O O O Hf Hf Hf O O O Hf Hf O O Hf O Hf O O O Hf O Hf O O O O Hf O Hf O Ba O Ba O O O O O O O Ba Po O Po Ba O O Po Po O", "tags": "01101111001111000100001000001101110101111011110100001100111001111000101021211221222121121211111111222211122221221211122112212211122222112112221111111111111111111111", "positions_angstrom": [[9.99, 1.163, 5.536], [5.228, 2.643, 11.483], [2.128, 4.775, 10.727], [6.334, 0.602, 7.326], [10.458, 8.286, 9.454], [7.456, 3.187, 12.894], [6.863, 2.758, 11.493], [0.577, 9.449, 11.712], [8.33, 4.993, 8.029], [7.31, 4.896, 9.293], [0.181, 1.354, 9.255], [4.503, 9.157, 9.898], [8.402, 9.445, 10.95], [0.806, 2.575, 10.208], [10.016, 8.405, 7.917], [2.273, 7.023, 7.147], [2.165, 5.665, 6.248], [5.701, 6.775, 11.009], [5.89, 4.426, 8.613], [10.462, 2.546, 6.326], [2.137, 4.033, 8.318], [7.879, 7.685, 6.103], [4.104, 1.554, 10.943], [8.198, 4.75, 6.412], [9.816, 9.944, 7.416], [5.176, 10.099, 6.774], [4.969, 8.501, 6.996], [7.59, 0.715, 6.308], [8.19, 2.629, 17.201], [6.941, 6.311, 10.017], [8.616, 7.689, 7.541], [6.216, 9.775, 16.835], [4.085, 7.22, 17.362], [9.461, 9.329, 12.259], [2.608, 6.528, 8.672], [7.637, 3.776, 10.415], [9.007, 10.452, 6.091], [1.194, 4.219, 18.477], [3.362, 2.451, 9.823], [7.891, 0.239, 10.092], [4.142, 8.122, 16.022], [3.49, 7.952, 6.552], [2.666, 6.269, 10.276], [9.326, 8.005, 13.124], [9.179, 1.118, 9.731], [9.165, 2.731, 15.875], [8.546, 9.016, 5.34], [3.918, 3.535, 18.519], [6.987, 0.029, 8.691], [0.841, 7.789, 7.196], [8.214, 6.169, 5.569], [1.482, 3.083, 5.965], [4.254, 6.157, 10.651], [5.168, 9.403, 15.671], [6.249, 7.796, 6.258], [5.566, 3.624, 7.214], [2.118, 3.456, 9.788], [6.274, 6.235, 12.43], [1.083, 0.054, 9.466], [2.477, 4.132, 6.733], [10.492, 2.224, 7.908], [7.167, 1.191, 11.171], [4.763, 0.25, 10.174], [2.902, 9.074, 9.977], [3.078, 1.124, 12.115], [5.664, 2.043, 7.526], [4.088, 3.887, 6.586], [4.992, 8.235, 8.585], [1.251, 8.962, 10.256], [6.736, 4.058, 6.165], [4.539, 5.762, 16.942], [9.41, 3.754, 5.982], [3.632, 0.746, 22.277], [8.898, 1.045, 20.092], [2.219, 6.003, 22.762], [0.005, 6.026, 17.053], [2.501, 9.375, 20.435], [8.84, 2.504, 24.241], [8.842, 9.5, 24.242], [2.185, 6.309, 20.577], [1.104, 0.753, 22.476], [6.355, 4.254, 22.477], [0.782, 9.504, 24.288], [0.192, 4.03, 16.648], [10.136, 0.752, 23.868], [3.582, 2.652, 15.915], [7.596, 6.068, 14.954], [2.22, 9.502, 22.762], [6.677, 2.724, 16.604], [8.841, 6.004, 24.244], [1.4, 9.674, 16.685], [8.452, 4.279, 20.001], [7.591, 2.501, 20.7], [1.642, 4.693, 15.421], [7.575, 6.048, 20.69], [7.806, 8.048, 18.466], [3.84, 7.55, 20.234], [2.425, 0.925, 16.196], [8.883, 7.747, 22.284], [3.59, 9.5, 24.235], [8.884, 0.748, 22.285], [0.781, 2.504, 24.289], [0.998, 6.151, 18.901], [8.299, 1.293, 18.16], [4.959, 3.744, 16.797], [6.356, 0.755, 22.476], [3.63, 4.25, 22.278], [1.102, 4.253, 22.474], [4.883, 7.753, 23.863], [4.827, 5.878, 20.289], [7.472, 9.504, 22.769], [2.218, 2.504, 22.761], [7.912, 9.643, 20.465], [6.029, 2.503, 24.29], [5.051, 9.264, 20.481], [6.591, 4.218, 18.938], [4.088, 10.54, 15.344], [4.883, 0.752, 23.862], [10.136, 4.252, 23.868], [3.898, 0.508, 20.181], [2.63, 2.23, 20.613], [1.105, 7.752, 22.475], [6.357, 7.754, 22.478], [1.301, 2.302, 19.137], [4.883, 4.252, 23.862], [6.03, 6.002, 24.29], [3.209, 6.167, 13.597], [6.36, 9.511, 18.885], [10.081, 2.736, 20.132], [7.47, 2.504, 22.768], [3.588, 2.501, 24.232], [3.59, 6.004, 24.233], [0.783, 6.002, 24.288], [10.136, 7.752, 23.867], [9.864, 5.791, 19.936], [8.778, 7.587, 20.098], [3.632, 7.748, 22.277], [5.539, 0.871, 19.21], [2.667, 7.411, 18.213], [8.881, 4.251, 22.285], [7.471, 6.004, 22.77], [6.03, 9.505, 24.289], [1.389, 9.493, 18.633], [1.057, 2.175, 17.075], [7.276, 1.181, 14.384], [1.719, 7.349, 11.027], [2.672, 8.708, 13.473], [8.905, 3.882, 18.002], [0.224, 0.425, 19.354], [5.034, 7.934, 18.451], [0.05, 8.086, 19.105], [9.395, 0.237, 13.112], [5.959, 8.904, 14.359], [5.372, 8.385, 11.066], [9.027, 7.924, 16.142], [5.728, 6.45, 14.419], [1.529, 0.76, 14.387], [0.84, 1.456, 12.653], [9.033, 5.298, 12.846], [2.768, 0.645, 18.422], [5.03, 4.407, 14.737], [2.957, 4.224, 14.013], [5.028, 3.9, 20.163], [0.687, 3.364, 13.205]]}, "run_times": ["melt and quench of 2 cells with the learned potential PET-MAD, 64 runs (164 atoms): 2,503 to 6,316 s each on 4 vCPUs (AMD EPYC, Intel Xeon).", "r²SCAN relaxation, 127 runs (164 atoms): 469 to 2,619 s each on 16 vCPUs (AMD EPYC, Intel Xeon).", "HSE06 single point, 4 runs (164 atoms): 750 to 1,124 s each on 16 vCPUs (AMD EPYC, Intel Xeon)."]}